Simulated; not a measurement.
{"formula": "Cs2ZnPb", "space_group": "Cmcm", "property": "orbital make-up of the electronic states", "method": {"name": "r²SCAN, with Löwdin's projections of the states", "program": "our DFT code", "known_error": "In our tests on 61 crystals, our DFT code and VASP agreed within 0.05 eV on a centre and 1 point on a share nine times in ten, but another choice of orbitals often changes a share by 10 to 60% of itself, and typically moves a centre by 0.1 eV, or by 0.3 for an early metal's d and 0.7 for a metal's p."}, "notes": ["Our DFT code projects the states on free atoms' orbitals, made orthogonal by Löwdin's method, and our own script averages over energy, so counts and shares are approximate.", "A shell's centre is the mean energy of the middle 80% of its filled states, over all its element's atoms, and its marks are the means around their 10% and 90% points. Its count includes its share of the bonds, so a formally empty shell has one too.", "In our tests against measurement (in arXiv:1505.05245 and arXiv:2007.11150), r²SCAN put the d states of Zn and Cd 1.6 to 3.2 eV too high.", "Energies are from the valence-band top, and states are counted down to −17 eV. A shell may have gaps between its marks, so its centre is a mean and needn't be a level. Weight in a distant band can pull a mark far out, and the centre too.", "The shares of the highest filled and the lowest empty state are means over any states that are degenerate with them. Those within 0.3 eV can differ, since a flatter band nearby can outweigh that state.", "The empty d shell of Cs isn't projected on, so the other atoms' shares take in part of that weight.", "These states are calculated without spin–orbit coupling, which would split Cs 5p and Pb 6p."], "caution": "Some of these results are doubtful; see the notes after them.", "values": {"filled_shells": {"Cs 5p": {"electrons_per_atom": 6.0, "centre_eV": -10.32, "lower_mark_eV": -10.6, "upper_mark_eV": -10.0}, "Zn 3d": {"electrons_per_atom": 10.0, "centre_eV": -7.1, "lower_mark_eV": -7.2, "upper_mark_eV": -6.9}, "Pb 6s": {"electrons_per_atom": 1.8, "centre_eV": -8.02, "lower_mark_eV": -8.9, "upper_mark_eV": -4.7}, "Pb 6p": {"electrons_per_atom": 4.0, "centre_eV": -1.05, "lower_mark_eV": -3.4, "upper_mark_eV": -0.2}}, "shares_within_0.3_eV_of_the_valence_band_top_percent": {"Pb 6p": 77, "Zn 3d": 1, "the rest": 22}, "shares_within_0.3_eV_of_the_conduction_band_bottom_percent": {"Pb 6p": 13, "Pb 6s": 4, "the rest": 83}, "shares_of_the_highest_filled_state_percent": {"Pb 6p": 80, "Zn 3d": 1, "the rest": 19}, "shares_of_the_lowest_empty_state_percent": {"Pb 6s": 21, "Pb 6p": 7, "Zn 3d": 1, "the rest": 71}}, "structure": {"cell": {"a": 12.179, "b": 8.303, "c": 7.173}, "sites": [["Cs", "8g", 0.1646, 0.3354, 0.25], ["Zn", "4a", 0, 0, 0], ["Pb", "4c", 0, 0.7651, 0.25]], "relaxed_in": "r²SCAN", "starting_structure": "a calculated one from the Open Quantum Materials Database"}, "ground_state": {"method": "r²SCAN", "program": "our DFT code", "energy_above_hull_meV_per_atom": 0, "magnetic_order": "none"}, "notes_on_the_results": {"notes": ["The highest energy at which Cs 5p holds most of the states is −9.93 eV, and the next band begins 1.00 eV above that.", "The rest of the states lies in shells that aren't named, such as most elements' outer s, or in no orbital, as between the atoms. At the conduction-band bottom it is so large that the named shells are a poor description. Most metals' empty p shells aren't projected on, so their neighbours' counts and shares take in part of that weight.", "The remaining notes are on the crystal's structure and ground state.", "Spin–orbit coupling narrows the gap in r²SCAN little, if at all. In our tests on such compounds of Pb, Bi or Po, that gap was typically 20 to 30% narrower than HSE06's, which may itself be too wide."]}, "run_times": {"this_property": ["Our DFT code, r²SCAN single point with density of states (8 atoms, 100 k-points, 8×8×8 k-mesh for the density of states): 35 s on 16 vCPUs (Intel Xeon)."]}}